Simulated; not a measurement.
{"formula": "Fe3NiN", "space_group": "Pm-3m", "property": "orbital make-up of the electronic states", "method": {"name": "r²SCAN, with Löwdin's projections of the states", "program": "our DFT code", "known_error": "In our tests on 61 crystals, our DFT code and VASP agreed within 0.05 eV on a centre and 1 point on a share nine times in ten, but another choice of orbitals often changes a share by 10 to 60% of itself, and typically moves a centre by 0.1 eV, or by 0.3 for an early metal's d and 0.7 for a metal's p."}, "notes": ["Our DFT code projects the states on free atoms' orbitals, made orthogonal by Löwdin's method, and our own script averages over energy, so counts and shares are approximate.", "A shell's centre is the mean energy of the middle 80% of its filled states, over all its element's atoms, and its marks are the means around their 10% and 90% points. Its count includes its share of the bonds, so a formally empty shell has one too.", "What a shell has below the lowest energy that is counted, as in the 2s bands of N, O and F, is left out, so its count can be short.", "Energies are from the Fermi level, and states are counted down to −12 eV. A shell may have gaps between its marks, so its centre is a mean and needn't be a level. Weight in a distant band can pull a mark far out, and the centre too.", "Densities of states are of both spins, and are converged to about 5%, except beside narrow peaks and in dips. Those at the Fermi level are averaged over about 0.1 eV, so beside a steep edge they take in its tail.", "The rest of the states lies in shells that aren't named, such as most elements' outer s, or in no orbital, as between the atoms. Most metals' empty p shells aren't projected on, so their neighbours' counts and shares take in part of that weight.", "The remaining notes are on the crystal's structure and ground state.", "r²SCAN can give a metal moments that are too large, or that the real one lacks, and can choose the wrong order."], "caution": "The crystal's structure or ground state is in some doubt; see the notes after the results.", "structure": {"cell": {"a": 3.766}, "sites": [["Fe", "3c", 0, 0.5, 0.5], ["Ni", "1a", 0, 0, 0], ["N", "1b", 0.5, 0.5, 0.5]], "relaxed_in": "r²SCAN", "starting_structure": "a calculated one from the Materials Project"}, "values": {"filled_shells": {"Fe 3d": {"electrons_per_atom": 6.6, "centre_eV": -3.13, "lower_mark_eV": -5.9, "upper_mark_eV": -0.9}, "Ni 3d": {"electrons_per_atom": 8.8, "centre_eV": -2.08, "lower_mark_eV": -3.7, "upper_mark_eV": -0.9}, "N 2p": {"electrons_per_atom": 4.4, "centre_eV": -7.01, "lower_mark_eV": -8.7, "upper_mark_eV": -2.7}}, "states_at_the_fermi_level_per_eV_per_atom": 0.73, "mean_states_per_eV_per_atom_in_ranges_from_the_fermi_level": {"−1.5 to 0 eV": 0.79, "−0.3 to 0 eV": 0.64, "0 to 0.3 eV": 0.71, "0 to 1.5 eV": 0.84}, "shares_at_the_fermi_level_percent": {"Fe 3d": 70, "Ni 3d": 19, "N 2p": 3, "the rest": 7}, "states_at_the_fermi_level_per_eV_per_atom_of_its_element": {"Fe 3d": 0.85, "Ni 3d": 0.71, "N 2p": 0.11}}, "ground_state": {"method": "r²SCAN", "program": "our DFT code", "energy_above_hull_meV_per_atom": 57, "magnetic_order": "ferromagnetic"}, "notes_on_the_results": {"notes": ["Within 1.5 eV of the Fermi level the density of states, per eV and atom and averaged over about 0.1 eV, is highest (1.48) at +1.35 eV. Within 1.5 eV of the Fermi level it is lowest (0.50) at +1.10 eV.", "The remaining notes are on the crystal's structure and ground state.", "Learned potentials relaxed some other structures of this formula and put them higher, and DFT didn't calculate them, so one may still be lower."]}, "run_times": {"this_property": ["Our DFT code, r²SCAN single point with density of states (5 atoms, 10×10×10 k-mesh, 17×17×17 k-mesh for the density of states, spin-polarised): 22 s on 4 vCPUs (AMD EPYC)."]}}